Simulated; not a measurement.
{"formula": "AgAlSeS", "space_group": "Cc", "property": "point defect", "of": {"defect": "S vacancy"}, "method": {"name": "r²SCAN supercell at one k-point, searched from several starting structures in PBEsol, corrected for its size, and set against HSE06's band edges", "program": "VASP 6.6.1, with our DFT code for the band edges and the permittivity, and pydefect 0.10.1 for the correction", "known_error": "Seven anion vacancies' levels were 0.6 eV from measured ones on average; formation energies were 0.5 eV off for Schottky and Frenkel pairs, nearly all in halides, and a like calculation of neutral oxygen vacancies was 0.8 eV off."}, "notes": ["Charges from +2 to −2 were calculated, in a supercell of 48 atoms whose images lie 10.7 Å apart. There, at one mean-value k-point, away from Γ, VASP relaxed 13 defect structures with PBEsol, and then, with r²SCAN, the best at each charge that the defect held. A relaxation stops, often at its first step in the second functional, once it is predicted to gain under 4 meV more in the first or 8 meV in the second, and that gain is counted. One that runs out of steps may have up to 50 meV left. The size correction (after Kumagai and Oba) uses a static permittivity of 7.8 to 8.3 by axis.", "The remaining notes are on the crystal's structure and ground state.", "r²SCAN puts Cu's and Ag's filled d levels too high, so such a compound's gap is typically 0.6 to 1.1 eV too narrow, and can close."], "caution": "Some of these results are doubtful; see the notes after them.", "structure": {"cell": {"a": 8.291, "b": 8.303, "c": 6.677, "beta": 127.36}, "sites": [["Ag", "4a", 0, 0.1414, 0], ["Al", "4a", 0.016, 0.3799, 0.5011], ["Se", "4a", 0.1545, 0.1399, 0.747], ["S", "4a", 0.1173, 0.4013, 0.2543]], "relaxed_in": "r²SCAN", "starting_structure": "a calculated one, made by putting other elements into a structure from the Materials Project or the Crystallography Open Database and relaxing it with the learned potential PET-OMat"}, "values": {"host_band_gap_eV": 2.68, "stable_charges": [2, 0, -1], "transition_levels": [{"charges": "+2/0", "above_valence_band_eV": 0.79, "below_conduction_band_eV": 1.89}, {"charges": "0/-1", "above_valence_band_eV": 2.32, "below_conduction_band_eV": 0.36}], "formation_energy_with_fermi_level_at_valence_band_top_eV": {"+2": 0.42, "0": 2.0, "-1": 4.32, "-2": 7.17}, "formation_energy_with_fermi_level_in_mid_gap_eV": 2.0, "growth_for_these_energies": {"favours_the_defect": "most", "chemical_potentials_from_elements_at_0_K_eV": {"S": -1.08}, "in_equilibrium_with": ["elemental Ag", "solid AgAlS₂ from the Materials Project", "solid Al₂S₃ from the Materials Project"]}, "opposite_growth": {"chemical_potentials_from_elements_at_0_K_eV": {"S": -0.34}, "in_equilibrium_with": ["elemental Se", "solid AgAlS₂ from the Materials Project", "solid AgAlSe₂ from the Materials Project"], "adds_to_formation_energy_eV": 0.74}, "unpaired_electrons": {"+2": 0, "0": 0, "-1": 1}, "capture_of_a_carrier": {"charge_before": -1, "captures": "hole", "zero_phonon_line_eV": 2.32, "relaxation_energy_eV": 0.37, "mean_phonon_energy_meV": 26, "huang_rhys_factor": 14.0, "classical_barrier_to_nonradiative_capture_eV": 2.55, "emission_peak_if_radiative_eV": 1.95, "emission_width_at_300_K_eV": 0.34}}, "ground_state": {"method": "r²SCAN", "program": "our DFT code", "energy_above_hull_meV_per_atom": 4, "magnetic_order": "none"}, "notes_on_the_results": {"notes": ["Aligned by the mean electrostatic potential, HSE06's valence-band top lies 0.47 eV below r²SCAN's, and its conduction-band bottom 0.11 eV above r²SCAN's, whose gap is 2.10 eV with the supercell's settings. Unless it is said below, a deep level stays put while those edges move, so its depth changes by that edge's shift.", "The level (+2/0) takes more than one electron at once (negative U), and there the charge +1 lies 0.79 eV higher with its electron self-trapped (and its self-interaction taken out).", "At a charge of +2, its 2 nearest Al (at first 2.27 Å away) move about 0.9 Å outwards, and its 2 nearest Ag (at first 2.55 Å away) move about 0.8 Å outwards. At a charge of 0, one Ag atom nearby moves 1.2 Å towards the site, and then has 1 Ag at 2.68 Å, 1 Se at 2.76 Å, 2 Al at 2.86 Å and 1 S at 2.95 Å, while one other Ag atom moves 1.1 Å towards the site. At a charge of −1, with one unpaired electron and 73% of the atoms' spin on two Ag, two Al, one Se and one S, one Ag atom nearby moves 1.3 Å towards the site, and then has 2 Al at 2.60 to 2.90 Å, 1 Ag at 2.70 Å, 1 Se at 2.77 Å and 1 S at 3.13 Å, while one other Ag atom moves 1.2 Å towards the site.", "These energies put the crystal 4 meV per atom above its competing phases of other formulas, which is within the functional's error, so it is taken as level with them, which narrows the chemical potentials' range or fixes them.", "At a charge of −1 the defect can capture a hole from the valence-band top, which frees 2.32 eV. The atoms then move, by 5.8 amu^½ Å in mass-weighted distance, and give 0.37 eV to phonons, so the emission peaks at 1.95 eV. Of that relaxation, 0.09 eV is the correction for the cell's size, mostly for the ions' polarisation beyond it. The motion and its forces are only those within the cell. By the forces that set off that motion, the phonons' mean energy is 26 meV, and so the Huang–Rhys factor is 14. That makes the band 0.23 eV wide at half its height in the cold, and 0.34 eV at 300 K. The two states' parabolas cross 2.6 eV up, which is the classical barrier to capture without light. Any error in HSE06's gap passes into these energies. Stiff modes rule the phonons' mean energy, so the Huang–Rhys factor is a lower bound. In our tests in GaN, this method's emission peaks were 0.15 to 0.9 eV too low.", "With the Fermi level at the valence-band top, the formation energy is 2.00 eV at a charge of +1. By these runs that charge is never stable.", "Only the nearest neighbours are listed, so longer bonds may be left out. HSE06 often makes so wide a gap too narrow, by a few tenths of an eV or, in the widest, by over 2 eV, so levels may lie further from one edge or both than is given, and one just inside the true gap may be missed. The edges' error also passes into the formation energies of charged states, and of those with a shallow or localised carrier."]}, "run_times": {"this_property": ["Our DFT code, r²SCAN single point (8 atoms, 60 k-points): 10 s on 4 vCPUs (AMD EPYC).", "Our DFT code, HSE06 single point with band energies (8 atoms, 60 k-points, bands at 3 k-points): 54 s on 16 vCPUs (AMD EPYC).", "Our DFT code, r²SCAN single point with band energies (8 atoms, 5×5×5 k-mesh, bands at 4 k-points): 14 s on 4 vCPUs (AMD EPYC).", "Our DFT code, r²SCAN DFPT Γ-point phonons, permittivity and Born charges with their ground state (8 atoms, 80 k-points, further k-points of its own for the field's response): 42 s on 16 vCPUs (AMD EPYC).", "pydefect, finite-size charge corrections, 18 runs: 2 to 4 s each on 4 vCPUs, summing to 42 s.", "Its runs, timed or not, include those on the perfect crystal, and any on an element, but not those behind its hull of competing phases."]}}